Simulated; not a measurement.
{"material": "amorphous SiO₂/largely crystalline HfO₂ with an oxide layer of 75% Ba and 25% V", "family": "dipole layers between amorphous silica and largely crystalline hafnia", "design": {"dopant": "V", "codopant": "Ba", "share": 75}, "added_cations_1e14_per_cm2": {"Ba": 5.44, "V": 1.81}, "method": "Learned potentials made this structure. NEP89 quenched the two films, and PET-MAD relaxed them, and then, with every mass set to 25 u, melted the middle of the stack at 5000 K, held it at 3200 K for 4.5 ps, cooled it to 1400 K in 9 ps and then to 100 K, and relaxed it. r²SCAN at 500 eV (PAW, Γ point, dipole correction) then relaxed it for up to 12 steps, towards 0.12 eV/Å. Atoms tagged 0 stayed where the potentials put them, and those tagged 2 moved as one body. The undoped stacks' and crystalline oxides' values were calculated beforehand in the DFT code, with the same PAW files. A threshold shift is the vacuum step of a blank, which is the same stack with a layer of HfO₂, less this stack's.", "check_against_measurements": "This method missed its check: for six elements, differences between mean shifts were 0.32 V off, where 0.25 was allowed and predicting no change gives 0.44. That supports a large change's direction, and not its size. The other quantities are unchecked. No measured shift was compared for Ba. No measured shift was compared for V.", "limits": "There is no silicon channel, gate metal or fixed charge, and the layer was put at the interface by hand. The potentials have no explicit long-range electrostatics. PET-MAD's energies favour large dipoles more than r²SCAN's do, so it probably exaggerates differences between layers. The slab's free faces can set its gap. The melt's height is fixed by an assumed volume for each oxide, which the added thickness mostly repeats.", "note": "This is one small glass. Its step scatters from glass to glass by 0.6 to 1.2 V, depending on the layer, so only the mean of many is a prediction. A state's shares are as the DFT code divides it among the atoms, and another division would give other shares.", "zero_of_the_shifts": "The blank only adds HfO₂ to HfO₂, which should shift nothing, yet its vacuum step lies 0.26 ± 0.05 V from that of the stack with no layer, for an unknown cause. So the zero of these shifts is unsure by about that much, and those from the blank were mostly more negative than the measured ones.", "threshold_shift_of_all_cells_V": {"mean": -1.229, "standard_error": 0.091, "cells": 128, "mean_from_the_stack_with_no_layer": -0.965}, "r2SCAN": {"vacuum_step_hafnia_less_silica_eV": -0.375, "slab_gap_eV": 2.645, "highest_filled_state_shares": {"Si": 0.0, "O": 0.95, "Hf": 0.05, "V": 0.0, "Ba": 0.0}, "lowest_empty_state_shares": {"Si": 0.0, "O": 0.26, "Hf": 0.03, "V": 0.71, "Ba": 0.0}, "threshold_shift_V": -1.153, "largest_force_left_eV_per_angstrom": 0.051, "dopants": {"Ba": {"effective_coordination_number": 5.67, "oxygen_bond_angstrom": 2.717, "share_of_its_oxygens_on_Si": 0.48, "share_of_its_oxygens_on_Hf": 0.48}, "V": {"effective_coordination_number": 4.03, "oxygen_bond_angstrom": 1.737, "share_of_its_oxygens_on_Si": 0.0, "share_of_its_oxygens_on_Hf": 0.67}}, "Si_O_Si_bridges": 44, "oxygens_on_one_Si": 8, "O_O_bonds": 0}, "structure_from_the_learned_potentials": {"cell_angstrom": [10.5, 10.5, 30.0], "elements": "Si O O O O O O O O O Si O Si O O Si Si Si O O O O Si O O O O O Si O O Si O O O Si Si O O O O O O O O Si O Si O O Si Si Si O Si Si Si Si O O Si O O Si O O O Si O O Si O O O Hf Hf Hf O O Hf Hf O O O O Hf O O O Hf O O Hf O O O Hf O O Hf Hf Hf O Hf O O O O Hf O Hf O O O Hf Hf O O O O Hf O Hf O Hf O O O O Hf O O O O O O O Hf O O O O Hf Hf O V O O O O O Ba Ba O O Ba Ba O O O Ba V Ba", "tags": "1011111110001011000010010010010011111100010010001011111110001100110001112112111111112222111212121212212112212222211121222121221212221121112112221111111111111111111", "positions_angstrom": [[5.427, 2.987, 11.143], [1.604, 3.578, 8.709], [8.822, 1.77, 9.614], [10.487, 3.541, 10.554], [8.393, 5.069, 11.854], [8.114, 9.736, 10.0], [7.26, 10.146, 12.599], [5.452, 4.441, 10.39], [5.538, 9.588, 10.653], [5.848, 6.997, 9.071], [1.526, 3.075, 7.176], [8.261, 9.441, 5.444], [8.274, 3.504, 12.486], [1.726, 1.472, 7.11], [9.873, 7.196, 12.011], [0.559, 8.388, 11.995], [8.939, 3.014, 6.09], [4.393, 4.19, 7.118], [9.164, 0.213, 7.567], [5.529, 4.785, 6.059], [4.924, 1.639, 10.354], [5.599, 0.946, 6.273], [9.341, 0.075, 5.95], [0.228, 9.529, 13.026], [7.541, 5.536, 7.629], [2.897, 3.779, 6.512], [4.541, 3.053, 12.546], [0.413, 10.182, 5.688], [8.28, 0.438, 8.888], [1.937, 7.52, 12.346], [4.138, 5.215, 8.35], [7.196, 8.347, 6.076], [1.523, 5.634, 10.539], [7.348, 7.727, 11.671], [0.612, 0.867, 10.138], [10.012, 1.988, 10.655], [1.451, 10.006, 9.594], [9.547, 0.489, 20.017], [1.435, 9.415, 7.928], [3.192, 10.084, 6.04], [8.231, 4.339, 5.387], [9.342, 2.236, 12.144], [5.116, 2.912, 7.813], [6.744, 0.899, 8.603], [8.517, 6.632, 9.697], [7.1, 5.345, 6.069], [7.702, 2.66, 7.114], [7.386, 6.855, 8.572], [2.954, 10.324, 10.167], [7.171, 6.848, 5.389], [1.44, 4.061, 10.183], [4.875, 5.797, 9.654], [2.966, 3.505, 12.579], [6.909, 2.85, 11.806], [4.54, 0.082, 9.84], [8.526, 6.612, 11.306], [7.059, 9.356, 11.242], [1.708, 10.411, 6.672], [7.702, 8.119, 7.606], [9.097, 1.572, 5.299], [4.06, 9.744, 15.824], [5.083, 8.663, 15.097], [4.488, 10.1, 8.269], [6.295, 1.896, 7.411], [0.776, 8.795, 10.419], [1.961, 2.851, 13.581], [5.653, 8.899, 6.094], [4.717, 10.113, 6.66], [10.487, 3.394, 6.601], [2.596, 3.295, 11.004], [2.606, 6.279, 11.581], [3.936, 6.575, 10.718], [4.697, 5.951, 24.701], [3.564, 5.791, 20.749], [4.502, 6.894, 15.894], [6.136, 9.454, 23.174], [10.407, 2.245, 19.267], [0.363, 5.636, 17.048], [1.072, 5.96, 21.082], [7.628, 0.82, 20.554], [2.316, 7.518, 20.592], [4.573, 7.403, 17.742], [6.399, 2.364, 21.074], [6.129, 4.503, 18.892], [2.256, 5.953, 24.65], [0.886, 2.453, 23.169], [9.948, 9.453, 24.701], [5.021, 0.704, 22.883], [1.521, 7.836, 18.748], [4.966, 6.146, 19.341], [9.394, 8.388, 19.911], [10.27, 7.703, 22.886], [5.356, 9.248, 18.998], [5.022, 7.702, 22.888], [1.909, 3.4, 16.41], [10.272, 4.204, 22.885], [1.099, 7.678, 16.591], [2.256, 2.453, 24.642], [4.19, 8.077, 20.116], [8.802, 4.201, 24.278], [6.139, 2.453, 23.179], [7.312, 4.222, 20.526], [9.948, 5.952, 24.701], [7.88, 7.42, 20.557], [6.061, 5.844, 15.692], [5.021, 4.202, 22.887], [2.297, 0.7, 22.687], [2.614, 6.067, 16.083], [0.887, 5.954, 23.175], [2.256, 9.456, 24.648], [3.549, 4.2, 24.275], [7.506, 2.455, 24.657], [7.549, 4.198, 22.694], [3.454, 2.698, 20.354], [2.242, 4.276, 20.496], [0.263, 9.495, 19.106], [7.549, 0.708, 22.694], [0.969, 2.472, 21.057], [7.548, 7.702, 22.693], [4.696, 9.452, 24.698], [3.55, 0.701, 24.273], [8.55, 2.797, 19.786], [6.136, 5.951, 23.177], [6.649, 7.56, 19.016], [3.55, 7.701, 24.276], [7.506, 9.456, 24.648], [6.65, 9.529, 20.875], [2.299, 4.204, 22.688], [4.265, 0.228, 19.829], [8.801, 7.702, 24.277], [9.95, 2.451, 24.698], [10.27, 0.702, 22.883], [8.623, 5.634, 20.105], [0.038, 9.315, 17.136], [4.697, 2.45, 24.701], [1.437, 0.833, 18.937], [9.47, 1.825, 17.383], [2.623, 0.896, 20.605], [7.506, 5.954, 24.65], [6.861, 2.386, 16.66], [8.34, 3.664, 14.064], [2.299, 7.702, 22.692], [0.886, 9.453, 23.173], [8.802, 0.702, 24.277], [0.996, 3.924, 18.876], [1.852, 4.752, 17.325], [1.478, 9.452, 20.943], [2.904, 5.173, 12.765], [6.229, 5.974, 21.091], [2.651, 8.874, 15.923], [3.299, 4.879, 18.435], [7.958, 4.82, 16.903], [1.173, 0.685, 14.848], [3.824, 0.621, 15.04], [7.907, 0.119, 15.843], [8.287, 8.502, 14.37], [4.526, 2.331, 18.025], [7.036, 0.416, 18.584], [10.404, 7.313, 15.1], [4.716, 10.118, 17.269], [0.418, 5.03, 14.199], [7.889, 1.141, 17.153], [6.18, 1.399, 14.132]]}, "structure_after_r2SCAN": {"cell_angstrom": [10.5, 10.5, 30.0], "elements": "Si O O O O O O O O O Si O Si O O Si Si Si O O O O Si O O O O O Si O O Si O O O Si Si O O O O O O O O Si O Si O O Si Si Si O Si Si Si Si O O Si O O Si O O O Si O O Si O O O Hf Hf Hf O O Hf Hf O O O O Hf O O O Hf O O Hf O O O Hf O O Hf Hf Hf O Hf O O O O Hf O Hf O O O Hf Hf O O O O Hf O Hf O Hf O O O O Hf O O O O O O O Hf O O O O Hf Hf O V O O O O O Ba Ba O O Ba Ba O O O Ba V Ba", "tags": "1011111110001011000010010010010011111100010010001011111110001100110001112112111111112222111212121212212112212222211121222121221212221121112112221111111111111111111", "positions_angstrom": [[5.444, 2.93, 11.051], [1.604, 3.578, 8.709], [8.885, 1.758, 9.594], [10.595, 3.458, 10.654], [8.339, 4.957, 11.847], [8.114, 9.72, 9.979], [7.282, 10.069, 12.587], [5.515, 4.392, 10.312], [5.549, 9.536, 10.645], [5.848, 6.997, 9.071], [1.526, 3.075, 7.176], [8.261, 9.441, 5.444], [8.164, 3.363, 12.438], [1.726, 1.472, 7.11], [9.91, 7.025, 11.906], [0.546, 8.234, 11.933], [8.939, 3.014, 6.09], [4.393, 4.19, 7.118], [9.164, 0.213, 7.567], [5.529, 4.785, 6.059], [4.863, 1.584, 10.314], [5.599, 0.946, 6.273], [9.341, 0.075, 5.95], [0.135, 9.346, 12.973], [7.541, 5.536, 7.629], [2.897, 3.779, 6.512], [4.649, 3.066, 12.494], [0.413, 10.182, 5.688], [8.28, 0.438, 8.888], [1.976, 7.494, 12.308], [4.138, 5.215, 8.35], [7.196, 8.347, 6.076], [1.587, 5.586, 10.554], [7.376, 7.658, 11.629], [0.635, 0.793, 10.182], [10.044, 1.928, 10.681], [1.449, 9.934, 9.603], [9.072, -0.216, 19.885], [1.435, 9.415, 7.928], [3.192, 10.084, 6.04], [8.231, 4.339, 5.387], [9.345, 2.168, 12.158], [5.116, 2.912, 7.813], [6.744, 0.899, 8.603], [8.514, 6.553, 9.673], [7.1, 5.345, 6.069], [7.702, 2.66, 7.114], [7.386, 6.855, 8.572], [2.953, 10.212, 10.18], [7.171, 6.848, 5.389], [1.506, 4.02, 10.2], [4.902, 5.768, 9.654], [3.07, 3.456, 12.57], [6.936, 2.672, 11.611], [4.528, 0.016, 9.85], [8.515, 6.496, 11.283], [7.077, 9.297, 11.229], [1.708, 10.411, 6.672], [7.702, 8.119, 7.606], [9.097, 1.572, 5.299], [3.792, 9.008, 15.613], [4.653, 7.803, 14.908], [4.488, 10.1, 8.269], [6.295, 1.896, 7.411], [0.756, 8.705, 10.374], [2.156, 2.649, 13.544], [5.653, 8.899, 6.094], [4.717, 10.113, 6.66], [10.487, 3.394, 6.601], [2.705, 3.292, 10.983], [2.651, 6.219, 11.624], [3.998, 6.493, 10.778], [4.235, 5.252, 24.563], [3.096, 5.089, 20.606], [4.035, 6.046, 15.697], [5.674, 8.755, 23.036], [9.931, 1.54, 19.152], [-0.107, 5.07, 16.955], [0.611, 5.271, 20.932], [7.162, 0.131, 20.432], [1.858, 6.83, 20.461], [4.144, 6.623, 17.534], [5.919, 1.67, 20.937], [5.645, 3.796, 18.778], [1.793, 5.254, 24.512], [0.423, 1.754, 23.031], [9.485, 8.754, 24.563], [4.559, 0.005, 22.745], [1.098, 7.198, 18.607], [4.487, 5.443, 19.181], [8.918, 7.676, 19.765], [9.808, 7.004, 22.748], [4.908, 8.542, 18.841], [4.56, 7.003, 22.749], [1.283, 2.773, 16.245], [9.809, 3.505, 22.747], [0.784, 7.118, 16.452], [1.793, 1.754, 24.504], [3.726, 7.354, 19.923], [8.339, 3.502, 24.14], [5.676, 1.754, 23.041], [6.836, 3.525, 20.394], [9.485, 5.253, 24.562], [7.401, 6.712, 20.414], [5.354, 4.718, 15.606], [4.559, 3.503, 22.748], [1.835, 0.002, 22.549], [2.119, 5.393, 15.967], [0.424, 5.255, 23.037], [1.793, 8.758, 24.509], [3.087, 3.502, 24.137], [7.044, 1.757, 24.519], [7.087, 3.499, 22.556], [2.968, 1.992, 20.208], [1.772, 3.585, 20.366], [-0.224, 8.792, 18.964], [7.087, 0.009, 22.556], [0.498, 1.777, 20.92], [7.086, 7.004, 22.555], [4.234, 8.753, 24.56], [3.087, 0.002, 24.134], [8.069, 2.086, 19.653], [5.673, 5.253, 23.038], [6.201, 6.846, 18.847], [3.088, 7.002, 24.138], [7.044, 8.757, 24.509], [6.182, 8.831, 20.709], [1.837, 3.505, 22.55], [3.762, -0.495, 19.638], [8.338, 7.003, 24.139], [9.487, 1.752, 24.56], [9.808, 0.003, 22.745], [8.138, 4.934, 19.928], [-0.495, 8.599, 16.989], [4.234, 1.751, 24.563], [0.953, 0.133, 18.795], [9.08, 1.14, 17.259], [2.143, 0.185, 20.454], [7.044, 5.255, 24.511], [6.513, 1.902, 16.62], [8.09, 3.462, 14.016], [1.836, 7.003, 22.554], [0.424, 8.754, 23.035], [8.339, 0.003, 24.139], [0.472, 3.256, 18.752], [1.289, 4.084, 17.249], [0.993, 8.757, 20.812], [2.921, 5.11, 12.82], [5.761, 5.281, 20.951], [2.261, 8.373, 15.789], [2.775, 4.184, 18.293], [7.509, 4.368, 16.818], [1.228, 0.421, 14.718], [3.713, -0.092, 14.809], [7.339, -0.389, 15.753], [8.452, 8.365, 14.301], [4.182, 1.656, 17.97], [6.553, -0.182, 18.462], [10.236, 6.745, 14.867], [4.419, 9.372, 17.072], [0.223, 4.46, 14.122], [7.449, 0.581, 17.086], [5.912, 1.173, 14.067]]}, "run_times": ["melt and quench of 2 cells with the learned potential PET-MAD, 64 runs (163 atoms): 2,195 to 5,053 s each on 4 vCPUs (AMD EPYC, Intel Xeon).", "r²SCAN relaxation, 128 runs (163 atoms): 127 to 901 s each on 16 vCPUs (AMD EPYC, Intel Xeon).", "HSE06 single point, 4 runs (163 atoms): 440 to 866 s each on 16 vCPUs (AMD EPYC, Intel Xeon)."]}